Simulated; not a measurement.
{"formula": "YWB4", "space_group": "Pbam", "property": "refractive index and optical absorption", "method": {"name": "r²SCAN by independent particles, moved to HSE06's gap, without excitons, local fields, phonons or spin–orbit coupling", "program": "dft", "known_error": "In our tests on 54 crystals with direct gaps over 1.2 eV, it missed the refractive index measured below the gap by 3% on average, while Abbe numbers were about a quarter too high, and absorption near the edge was often only half the measured."}, "notes": ["If p, d or f levels of W form a band edge, spin–orbit coupling mixes them, which can brighten a weak or forbidden transition, though not one that parity forbids, and can shrink the spread between polarisations.", "Coordinates of k are in the reciprocal axes of the conventional cell.", "The remaining notes are on the crystal's structure and ground state.", "In an intermetallic compound, boride, carbide or silicide of a transition metal, the gap in r²SCAN can be too wide as well as too narrow."], "structure": {"cell": {"a": 6.03, "b": 11.653, "c": 3.62}, "sites": [["Y", "4g", 0.1272, 0.1494, 0], ["W", "4g", 0.1297, 0.4161, 0], ["B", "4h", 0.024, 0.693, 0.5], ["B", "4h", 0.1136, 0.5472, 0.5], ["B", "4h", 0.1341, 0.9681, 0.5], ["B", "4h", 0.214, 0.8139, 0.5]], "relaxed_in": "r²SCAN", "starting_structure": "a calculated one from the Materials Project"}, "values": {"refractive_index_at_long_wavelengths": 5.32, "electronic_permittivity": 28.3, "refractive_index_at_589_nm": 3.78, "refractive_index_at_589_nm_by_polarisation": {"along a": 3.51, "along b": 4.05, "along c": 3.76}, "birefringence_at_long_wavelengths": 0.413, "birefringence_at_589_nm": 0.541, "abbe_number": null, "onset_of_direct_absorption_at_1_per_μm_eV": 0.59, "onset_above_band_gap_eV": 0.17, "onset_of_direct_absorption_at_10_per_μm_eV": 0.96, "direct_absorption_at_589_nm_per_μm": 53, "efficiency_of_an_ideal_solar_cell_0.5_μm_thick_by_direct_absorption_percent": 10.0}, "ground_state": {"method": "r²SCAN", "program": "dft", "energy_above_hull_meV_per_atom": 0, "magnetic_order": "none"}, "notes_on_the_results": {"notes": ["Every transition is moved up by 0.12 eV, which makes the least direct gap 0.55 eV, as in HSE06. The band gap in HSE06 is 0.42 eV, and without phonons nothing is absorbed between the two.", "The transition across r²SCAN's least direct gap, at a point near k = (0.33, 0, 0), is weak: its Kane energy 2|p|²/m is 0.29 eV, as a mean over polarisations (0.87 along a, 0.00 along b and 0.00 along c). The first transition at that point whose mean Kane energy is 1 eV or more lies 0.72 eV higher.", "Some polarisation reaches 1 per μm at 0.57 eV, and at 0.81 eV all of them do, a spread of 0.24 eV. By axis, it is first reached at 0.57 eV along a, 0.60 eV along b and 0.81 eV along c.", "Up to 8 eV, the mean ε₂, smoothed, has a peak of 28 at 1.3 eV.", "Light of 589 nm lies above the direct gap, so the index there is the real part of a complex one, which we haven't tested and which can change fast with the wavelength. The mean index doesn't rise from 656 nm to 486, where it is 4.39 and 3.78, so it has no Abbe number.", "Sunlight (AM1.5G) offers 66.8 mA/cm² above the band gap of 0.42 eV, of which a film 500 nm thick on a mirror, with no reflection at its front, absorbs 62.7 by direct transitions. With only the radiative loss of a perfect absorber with that gap, a film's efficiency would be 10.0%.", "The onsets share the error of HSE06's gap. In our tests on 27 semiconductors to which it gave under 1 eV, HSE06 missed the measured gap by 0.2 eV on average."]}, "run_times": {"this_property": ["HSE06 single point with band energies, 3 runs (24 atoms, 64 k-points): from 31 s (bands at 8 k-points) to 70 s (bands at 6 k-points) on 16 vCPUs, summing to 2.4 min.", "r²SCAN single point with independent-particle optics, 2 runs (24 atoms, 150 k-points): 29 s (1 k-point for the optics, 68 empty bands) and 16 min (101 empty bands) on 4 vCPUs (AMD EPYC).", "Together these used 1.7 vCPU-hours."]}}